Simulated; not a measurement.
{"formula": "Re", "space_group": "P6_3/mmc", "property": "the elastic constants, and the bulk, shear and Young's moduli", "method": {"name": "small strains, starting from the crystal as relaxed in rVV10", "program": "VASP 6.6.1", "run_in": "rVV10", "as_run": ["VASP strained the relaxed crystal, in rVV10."], "in_general": "The cell is strained slightly along each independent direction, its atoms are relaxed, and the elastic constants are read from the stresses, in the ground state's own method and magnetic order. The moduli are Hill's means for a dense polycrystal at 0 K. They say how a perfect crystal gives at first, and nothing of when it yields or breaks. Our DFT code, VASP or ABINIT gives the forces and stresses, and our own scripts fit the constants to them. Outside our DFT code they also relax the atoms, and they correct VASP's stress for its cutoff."}, "notes": ["VASP strained the relaxed crystal, in rVV10."], "values": {"bulk_modulus_in_GPa": 351, "shear_modulus_in_GPa": 170, "Young's_modulus_in_GPa": 439}, "structure": {"cell": {"a": 2.799, "c": 4.526}, "sites": [["Re", "2c", "1/3", "2/3", 0.25]], "relaxed_in": "rVV10", "starting_structure": "a measured one from the Crystallography Open Database"}, "notes_on_the_results": {"notes": ["Elastic constants in GPa (atoms relaxed under strains of about 2%, x along a and y in the plane of a and b): C₁₁ = 593, C₁₂ = 257, C₁₃ = 202, C₃₃ = 651, C₄₄ = 150.", "A polycrystal, by Hill's mean: bulk modulus 351 GPa, shear modulus 170 GPa, Young's modulus 439 GPa, Poisson's ratio 0.29."]}, "run_times": {"this_calculation": ["The learned potential PET-OMat, finite-difference Hessian to precondition DFT's relaxation, 4 runs (2 atoms): 1 to 9 s each on 4 vCPUs (AMD EPYC), summing to 20 s.", "VASP, rVV10 relaxation in a fixed cell for the elastic constants, 4 runs (2 atoms, 15,138 k-points): from 49 s (1 step) to 13 min (5 steps) on 16 vCPUs, summing to 26 min.", "Together these used 7.1 vCPU-hours."]}}